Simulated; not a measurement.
{"formula": "BaAlSiH", "space_group": "P3m1", "property": "Seebeck coefficient against doping and temperature", "of": {"carriers": "electrons"}, "method": {"name": "Boltzmann equation at a constant relaxation time, on r²SCAN's bands with spin–orbit coupling", "program": "The DFT code and BoltzTraP2 26.3.1", "known_error": "In our tests on 18 doped crystals with gaps under 1 eV in r²SCAN, it missed 76 measured coefficients by 24 μV/K in the median, and nine in ten by under 100."}, "notes": ["BoltzTraP2 interpolated the bands from 424 k-points that symmetry leaves distinct, and misses further points near the edges by about 2 meV.", "Each mass is that of one parabolic band with as many electrons and the same conductivity or Seebeck coefficient. Those are of the electrons alone, and count the undoped crystal's own among them.", "The values without an axis are for grains of all orientations side by side.", "While one sign of carrier conducts, the coefficient depends on how the relaxation time changes with energy, and not on its length. The second set of values has scattering in proportion to the density of states, which in doped crystals missed measurements by more, nearly always falling short, and sometimes had the wrong sign.", "The highest power factor is sought among the dopings of 10¹⁷ to 10²¹ per cm³ that give the coefficient the carriers' own sign, and leave the Fermi level within 0.5 eV of the gap.", "Doping only moves the Fermi level in the static crystal's bands, which is crude at 10²¹ per cm³. Phonon drag and polarons are left out, and whether the crystal can be so doped or so heated isn't calculated."], "caution": "Some of these results are doubtful; see the notes after them.", "structure": {"cell": {"a": 4.318, "c": 5.257}, "sites": [["Ba", "1a", 0, 0, 0], ["Al", "1b", "1/3", "2/3", 0.4622], ["Si", "1c", "2/3", "1/3", 0.5419], ["H", "1b", "1/3", "2/3", 0.1338]], "relaxed_in": "r²SCAN", "starting_structure": "a calculated one from the Materials Project"}, "values": {"net_doping_per_cm3": [1e+18, 1e+19, 1e+20, 1e+21], "seebeck_coefficient_microvolt_per_K": {"300 K": [-554, -356, -165, -37], "600 K": [-628, -430, -235, -73], "900 K": [-531, -474, -280, -106]}, "seebeck_coefficient_with_scattering_by_density_of_states_microvolt_per_K": {"300 K": [-518, -323, -143, -22], "600 K": [-598, -400, -207, -46], "900 K": [-520, -440, -245, -69]}, "seebeck_coefficient_by_axis_microvolt_per_K": {"a": {"300 K": [-552, -354, -162, -34], "600 K": [-624, -426, -231, -68], "900 K": [-531, -468, -274, -99]}, "c": {"300 K": [-568, -371, -182, -49], "600 K": [-654, -456, -261, -96], "900 K": [-532, -506, -312, -136]}}, "conductivity_over_relaxation_time_1e18_per_ohm_m_s": {"300 K": [0.067, 0.67, 6.7, 61], "600 K": [0.065, 0.65, 6.5, 60], "900 K": [0.086, 0.63, 6.3, 58]}, "conductivity_over_relaxation_time_by_axis_1e18_per_ohm_m_s": {"a": {"300 K": [0.089, 0.89, 8.8, 75], "600 K": [0.085, 0.85, 8.4, 73], "900 K": [0.11, 0.81, 8.0, 71]}, "c": {"300 K": [0.022, 0.22, 2.3, 32], "600 K": [0.025, 0.25, 2.6, 33], "900 K": [0.039, 0.28, 2.9, 34]}}, "undoped_seebeck_coefficient_microvolt_per_K": {"600 K": -335, "900 K": -262}, "undoped_seebeck_coefficient_with_scattering_by_density_of_states_microvolt_per_K": {"600 K": -252, "900 K": -306}, "undoped_seebeck_coefficient_by_axis_microvolt_per_K": {"a": {"600 K": -360, "900 K": -272}, "c": {"600 K": -193, "900 K": -207}}, "undoped_conductivity_over_relaxation_time_1e18_per_ohm_m_s": {"600 K": 0.0013, "900 K": 0.051}, "undoped_conductivity_over_relaxation_time_by_axis_1e18_per_ohm_m_s": {"a": {"600 K": 0.0016, "900 K": 0.065}, "c": {"600 K": 0.00055, "900 K": 0.025}}, "undoped_carriers_of_each_sign_per_cm3": {"600 K": 1.3e+16, "900 K": 5.6e+17}, "fermi_level_above_the_conduction_band_bottom_eV": {"300 K": [-0.1, -0.04, 0.03, 0.25], "600 K": [-0.26, -0.14, 0.0, 0.24], "900 K": [-0.41, -0.25, -0.06, 0.22]}, "conductivity_mass_in_electron_masses": {"300 K": [0.42, 0.42, 0.42, 0.46], "600 K": [0.43, 0.43, 0.43, 0.47], "900 K": [0.45, 0.45, 0.45, 0.48]}, "seebeck_mass_in_electron_masses": {"300 K": [1.6, 1.6, 1.5, 1.2], "600 K": [1.4, 1.4, 1.4, 1.3], "900 K": [1.4, 1.4, 1.3, 1.3]}, "highest_power_factor_over_relaxation_time_1e10_W_per_m_K2_s": {"300 K": 18, "600 K": 42, "900 K": 70}, "doping_at_that_power_factor_per_cm3": {"300 K": 1e+20, "600 K": 3e+20, "900 K": 5e+20}, "seebeck_coefficient_at_that_power_factor_microvolt_per_K": {"300 K": -156, "600 K": -152, "900 K": -151}, "gap_of_these_bands_eV": 0.95}, "ground_state": {"method": "r²SCAN", "program": "dft", "energy_above_hull_meV_per_atom": 0, "magnetic_order": "none"}, "notes_on_the_results": {"notes": ["The undoped crystal's own electrons and holes change the coefficient by 10 μV/K or more up to 10¹⁸ per cm³ at 900 K, and the second set's often at heavier doping and lower temperature too. Those values hang on the gap, and on giving electrons and holes the same relaxation time. r²SCAN usually makes a gap too narrow. HSE06 gives these bands a gap of 1.18 eV.", "The bands have a gap of 0.95 eV, against a gap of 0.97 eV without spin–orbit coupling.", "Within 0.3 eV of their bottom, the conduction bands have minima at a point near k = (0.47, 0, 0.11) (6 valleys, in one spin–orbit branch) and at M (3 valleys, in one spin–orbit branch, 0.01 eV higher). Here k is in the reciprocal axes of the conventional cell. Valleys with a barrier of under 15 meV between them count as one. Where the coupling parts the spins, a valley that is named for a point may lie beside it.", "The undoped values hang on the gap, and the coefficient above all on the assumption that electrons and holes have the same relaxation time. At 600 K they hold only for a perfect crystal, since a real one's defects can outnumber so few carriers. At 300 K the gap is too wide for the sums to give them.", "The remaining notes are on the crystal's structure and ground state.", "At its size, the gap in r²SCAN is typically 20 to 40% too narrow, by our tests, and can be under half the real one."]}, "run_times": {"this_property": ["r²SCAN+SOC single point with band energies, 2 runs (4 atoms, 135 k-points): 12 s (bands at 15 k-points) and 13 s (bands at 60 k-points) on 4 vCPUs (Intel Xeon).", "r²SCAN+SOC single point with band energies, 2 runs (4 atoms, 135 k-points): 10 s (bands at 182 k-points) and 17 s (bands at 207 k-points) on 16 vCPUs (Intel Xeon).", "BoltzTraP2, band interpolation and Boltzmann transport (4 atoms, 8 bands, 424 irreducible k-points): 51 s on 4 vCPUs (AMD EPYC).", "BoltzTraP2, band interpolation and search for valleys (4 atoms, 8 bands, 424 irreducible k-points): 51 s on 4 vCPUs (AMD EPYC).", "Together these used 16 vCPU-minutes."]}}